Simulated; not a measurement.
{"formula": "CaMn2O4", "space_group": "Pbcm", "property": "surface energy and band edges", "of": {"face": "(0 1 0)", "termination": "half a plane of O, with O at 0.65 Å beneath it as cut"}, "method": {"name": "r²SCAN+U (U = 1.7 eV on Mn) on a slab", "program": "dft", "known_error": "Magnets with a gap are untested, and on ten faces of other crystals ionisation energies were on average 0.8 eV too low in r²SCAN and 0.4 eV off in HSE06, and up to 1.7 and 1.1 too low. No slab in those tests had a U."}, "notes": ["The slab was started in the crystal's magnetic order, and no other was tried at the face.", "The band edges are the crystal's own, and leave out the face's states in the gap.", "The moments are sizes, for each element's outermost atoms, however deep those lie. Each is within a sphere whose radius is about 0.4 of its atom's shortest bond, so a change in that bond at the face changes the value by that alone.", "The cut leaves half of one plane on each side, and a face that ends in a whole plane can have very different values.", "The cut breaks 19.6 Ca–O (2.28 to 2.65 Å) and 13.0 Mn–O (1.96 to 2.46 Å) bonds per nm², for the two new faces together.", "The slab is bare and stoichiometric. A learned potential (PET-OMat) chose its cut and starting positions, from which r²SCAN+U relaxed it, with its middle held. A reconstruction may have been missed.", "The remaining notes are on the crystal's structure and ground state.", "In our tests on oxides, the gap in r²SCAN with a U missed measured ones by 0.5 eV on average, and was about as often too wide as too narrow.", "r²SCAN+U can choose the wrong magnetic order, or give one to a crystal that really has none."], "caution": "Some of these results are doubtful; see the notes after them.", "values": {"surface_energy_J_per_m2": 1.85, "ionisation_energy_eV": 6.04, "electron_affinity_eV": 3.78, "gap_at_face_eV": 1.63, "filled_surface_states_above_valence_top_eV": 0.63, "tensile_surface_stress_averaged_over_directions_N_per_m": 0.0, "outer_atoms_move_out_from_slab_middle_A": {"O": -0.4}, "moment_within_spheres_of_topmost_atoms_μB": {"Mn": 3.06}, "their_moment_within_spheres_in_the_crystal_μB": {"Mn": 3.3}}, "structure": {"cell": {"a": 3.162, "b": 9.994, "c": 9.696}, "sites": [["Ca", "4d", 0.1815, 0.1478, 0.25], ["Mn", "8e", 0.2984, 0.6126, 0.5684], ["O", "4c", 0.093, 0.25, 0], ["O", "4d", 0.3099, 0.8152, 0.25], ["O", "8e", 0.3015, 0.5275, 0.1079]], "relaxed_in": "r²SCAN+U (U = 1.7 eV on Mn)", "starting_structure": "a measured one from the Crystallography Open Database", "slab": {"atoms": 168, "thickness_A": 30.0, "surface_cell": {"a": 6.32, "b": 9.7, "gamma": 90.0}}}, "ground_state": {"method": "r²SCAN+U", "program": "dft", "energy_above_hull_meV_per_atom": 0, "magnetic_order": "antiferromagnetic"}, "notes_on_the_results": {"notes": ["A calculation of the band edges in HSE06 failed.", "In the slab's middle, the orbitals that have a U started from the crystal's own filling. Near its faces they went on from a thinner slab's, which had started from that too. The free atoms were slightly shaken. Some or all of the outer Mn ions ended in another filling than the crystal's. The outer ions' other fillings weren't searched, and one may lie lower.", "Another cut of this face gives 1.88 J/m²."]}, "run_times": {"this_property": ["The learned potential PET-OMat, first guess at the structure, which DFT may not use (56 atoms): 10 s on 4 vCPUs (Intel Xeon).", "The learned potential PET-OMat, screening and relaxations of candidate slabs, 6 runs: from 10 s (at most 96 atoms) to 4.1 min (at most 200 atoms, 6 faces) on 16 vCPUs, summing to 9.6 min.", "r²SCAN+U relaxation in a fixed cell, 10 runs (spin-polarised): from 2.2 min (112 atoms, 6 k-points, cell with vacuum, 6 steps) to 14 min (168 atoms, 6 k-points, cell with vacuum, 6 steps) on 16 vCPUs, summing to 62 min.", "r²SCAN+U single point, 14 runs (spin-polarised): from 12 s (56 atoms, 36 k-points) to 21 min (168 atoms, 12 k-points, cell with vacuum) on 16 vCPUs, summing to 68 min.", "r²SCAN+U single point with band energies, 4 runs (spin-polarised): from 37 s (56 atoms, 16 k-points, bands at 1 k-point) to 32 min (168 atoms, 9 k-points, bands at 14 k-points, cell with vacuum) on 16 vCPUs, summing to 70 min.", "HSE06 single point (56 atoms, 16 k-points, spin-polarised): 57 s on 32 vCPUs (AMD EPYC).", "HSE06 single point (112 atoms, 4 k-points, spin-polarised, cell with vacuum): 3.6 h on 32 vCPUs (Intel Xeon).", "HSE06 single point, unfinished, 2 runs (112 atoms, 4 k-points, spin-polarised, cell with vacuum): 20 h each on 32 vCPUs (Intel Xeon).", "Together these used 1451 vCPU-hours.", "These runs were for 4 cuts of its faces together."]}}